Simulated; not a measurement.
{"title": "Selective deposition: Ru(tmm)(CO)₃ [tricarbonyl(trimethylenemethane)ruthenium] on a layer of the inhibitor AcOH [acetic acid] on amorphous Si₃N₄ with 4.3 NH₂ and 4.3 NH per nm²", "layer": {"each_molecule_binds_by": "AcOH + NH₂* → C₂H₃O₂* + NH₃", "molecules_in_the_full_cell": 5, "molecules_per_nm2": 4.3, "note": "The layer is taken as given here, whether or not it would form and last at a process's temperature."}, "notation": "A star marks what is bound to the surface, and an inhibitor's group is written as its formula in square brackets.", "series": [{"series": "Selective deposition: Ru(tmm)(CO)₃ [tricarbonyl(trimethylenemethane)ruthenium] on a layer of AcOH [acetic acid] on each surface", "what_changes": "the surface"}, {"series": "Selective deposition: each precursor on a layer of AcOH [acetic acid] on amorphous Si₃N₄ with 4.3 NH₂ and 4.3 NH per nm²", "what_changes": "the precursor"}, {"series": "Selective deposition: Ru(tmm)(CO)₃ [tricarbonyl(trimethylenemethane)ruthenium] on a layer of each inhibitor on amorphous Si₃N₄ with 4.3 NH₂ and 4.3 NH per nm²", "what_changes": "the inhibitor"}], "method": {"slab": "The slab was cut from a glass that learned NEP potentials quenched from the melt, and that r²SCAN+rVV10 relaxed to zero stress. Its lower part is held, and the cut bonds there are capped with H. The learned PET-MAD-S 1.6 annealed both the glass and the slab's top, and r²SCAN+rVV10 then chose among several forms. Learned potentials proposed the layer's packing. For this record DFT relaxed all but the 39 held atoms of the slab's 125 (Si₃₁C₁₀H₃₃N₄₁O₁₀), in a periodic cell of 10.73 by 10.87 Å at 87° (1.16 nm²) that is 27.5 Å high. Those atoms and that height are the full layer's.", "dft": "Plane-wave PAW DFT, with a cutoff of 540 eV (around which the plane waves fade out), the Γ point alone, Gaussian smearing of 0.01 eV and a dipole correction. Each gas is one molecule in a box, at the same cutoff. Structures were converged on r²SCAN+rVV10's own forces, to 0.05 eV/Å, or at worst 0.1, unless a doubt says otherwise, by our optimiser, in which a learned potential only chooses the next point. Each energy is then a single point with a search for lower electronic states, magnetic ones included. The values in HSE06-D3(BJ), optB88-vdW, rev-vdW-DF2 and ωB97M-V are such single points on r²SCAN+rVV10's structures, and not those methods' own minima or saddles.", "search": "The structures were proposed by the potential PET-MAD (PET-MAD-S 1.6, learned from r²SCAN without spin), with D3(BJ) added. For binding, the whole precursor was dropped on the layer from up to 32 starts, and the lowest were briefly annealed with the layer. A reaction's own start counts as bound too, unless the potential's way in to it has a hump that would hinder it. A lower start behind such a hump is noted, or listed as a reaction if it binds by over 1.8 eV. Each search's energies count from the lowest, in DFT, of a few forms of the layer alone, among them any lower one that it had itself made. These reactions were searched, unless a note says otherwise: the sort that is fastest on the clean face and up to two others, at the roomiest places that the layer leaves, and the likeliest of a few sorts of attack on the inhibitor. For each, the precursor was lowered into the layer from up to 32 starts, held with its bonds half made, and annealed. The lowest structures were climbed to saddles, or scanned along those bonds. Where the top was low, the precursor was also drawn back out by stages, to look for a higher point on its way in. DFT then converged the best path's top and its products, but didn't follow the path between them. A saddle has a negative curvature in DFT along the reacting bonds, and may have soft unstable motions besides. Where none was reached, the top is a structure that springs held, without the springs' energy, which can lie above or below the true saddle. Where the way in has a top too, the values are for the one whose free energy at 500 K is estimated to be higher, and each rate takes whichever is higher by its own method and temperature. A second learned potential also annealed some of the best structures, and its structure is used where DFT found that clearly lower. A lower pose or path, or another reaction altogether, may exist.", "states": "All of these are r²SCAN+rVV10's, unless a key names another method. An atom's number is its place in the cell, and a bonded neighbour is any atom within about 1.3 times the sum of the covalent radii, which at a saddle can be a mere contact. Energies count from the surface before the step, with any arriving gas far away. A slab's gap and edges are those of the whole thin slab at its k-points, surface states and underside included, so they aren't the material's own. The dipole is the whole cell's, and is positive where its positive end is on top. The room above a site is the mean distance to the inhibitors' nearest heavy atom from points 1.5, 3 and 4.5 Å above it, each counted up to 6 Å. Positions are those of the precursor and the atoms that hold it, with the vacuum along +z.", "rates": "Rates are by transition-state theory, from each named method's energies on r²SCAN+rVV10's structures, with a value for each temperature. The spread is the range of the methods' logarithms. rev-vdW-DF2 and optB88-vdW are close kin, so their agreement shows little. Gases are ideal, with their translation, rigid rotation, symmetry number and spin. Estimated vibrations come from a rule of ours, which turns a gas's rigid motions into soft vibrations and is fitted to calculated ones, so their prefactors are only typical ones. On 919 calculated states, most of them outside that fit, it misses the free energy's thermal part by 12% on average (about 13-fold in a rate at 280 °C), and by far more with bulky ligands, so it's shifted to match a like calculated state where there is one. For a bulky precursor that is bonded or reacting on an insulator's layer, that shift instead comes from fits of ours to how tightly its structure is held, made on about 4,000 calculated states. With each face left out in turn, they miss those states' thermal part by 5% on average (about threefold in a rate at 250 °C). They're less sure in the most crowded states, and at a top that is no saddle. Every site is taken to cover 0.2 nm², to match the calculated one, to ignore its neighbours and to trap each molecule that strikes it while it's empty. Desorption follows from that by detailed balance. “At once” marks a constant over kT/h, about 10¹³ s⁻¹, where this theory fails and no spread is given. A reaction's rate is how fast an unreacted site is converted for good, if that were its only reaction. A product can fall back until its by-product leaves, or until a further step uses it up, which is assumed to take a second. Only the time that a site spends unreacted is counted, so a rate can exceed that step's. The rate includes the wait for a molecule, so it can't exceed the collisions, and methods that all reach that limit may still differ on the barrier. Tunnelling, other conformers and a weakly bound molecule's free gliding are left out, so the spread isn't the whole error. These are single steps on an ideal face, and not rates of growth."}, "known_errors": ["This method's transition states missed our check against measurements: r²SCAN+rVV10 put 18 of 19, mostly of small molecules on silicon and metals, lower against the gas than experiments do, and was off by 0.38 eV on average (76% of their mean size, or 3.7 decades in a rate at 250 °C), and rev-vdW-DF2 by 0.30 eV (59%). A second check judged r²SCAN+rVV10's mean errors by pass marks that we fixed beforehand. Its measurements are mostly of small molecules, and its desorptions mostly of weakly bound ones, near 200 K. The 55 free-energy barriers to desorption from metals were 22% off, mostly too high, which passes, but is no better than guessing one value for all (rev-vdW-DF2 was 30% off, mostly too low, and misses). Without Au and Ag r²SCAN+rVV10's error is 32%, which would miss. The 31 on bare oxides and graphite were 18% off, which passes (rev-vdW-DF2 was 29% off, and misses). The 20 prefactors of desorption were 1.5 decades off, mostly too high, which only just passes, but is no better than guessing one value for all. The 16 free-energy barriers to a first reaction on metals were 26% off, mostly too low, which misses (rev-vdW-DF2 was 26% off, mostly too low, and misses). The 14 free-energy barriers to a layer's decomposition on metals were 51% off, mostly too high, which misses, and is no better than guessing one value for all (rev-vdW-DF2 was 50% off, and misses). The worst was four times too high, in a perfect layer that left its fragments no free site, and 3 more layers gave no value. The 10 chances that a precursor reacts at a collision were 4.2 decades off, too high in 8, which misses, and is no better than guessing one value for all (rev-vdW-DF2 was 4.0 decades off, too high in 8, and misses). About half of those references are our estimates from the dose that saturates a face, whereas the calculation is for its best site. The 12 chances that H₂ or CH₄ reacts at a collision with a metal were 1.6 decades off, too high in 12, which passes (rev-vdW-DF2 was 1.0 decades off, too high in 10, and passes). The 43 full layers' densities were 27% off, which misses. On metals the outcome was right for 42 of 43 molecules that react on heating, and 18 of 27 that leave whole, which misses. Another 5 of its slowest cases hadn't ended. No rate was checked for a precursor of Mo, Ru or Hf, on a native oxide, or for any precursor on a layer.", "The layer is one packing in a small periodic cell, on an ideal slab, and a missing molecule repeats in every cell. A real layer has a range of gaps, and boundaries and dirt, and can spread aside to make room. A co-reactant can also change it, as by hydrolysing a silane's remaining ligands. So these numbers don't say whether a real film grows. No barrier in a layer has been checked against a measurement.", "Forty cases on layers were searched again, from another seed and with twice the effort. In r²SCAN+rVV10, 76 bound states moved by 0.06 eV on average (5% of the binding), and three were lower by 0.2 to 0.9 eV. 126 reactions' tops moved by 0.15 eV (13% of their mean distance from the gas's level): 12 were lower by 0.2 to 1.3 eV, and 14 higher by 0.2 to 1.0. So the fastest rate at 250 °C moved over a hundredfold on 17 of 75 faces. Both searches share their potentials and their rules for sites, and can miss the same path.", "Outside the rates, energies are electronic ones, extrapolated to no smearing, with no zero-point, thermal or entropy terms and no spin–orbit coupling. They hold for this slab and coverage, and the slab's size wasn't varied for this case.", "These are calculated steps on ideal slabs, and no forecast of whether or where a film grows, even where the methods agree. A rule that we built on such steps called 22 of 50 published cases of selective deposition rightly (44%), where always saying “no selectivity” gets 25.", "The Si₃N₄ slab isn't in its lowest form. The values here count from the slab as it was prepared, unless they say otherwise."], "doubts": ["This is one patch of 1.2 nm² of one glass, whose sites differ from each other and from other patches'. Its top has tetrahedra that share an edge, which may be unusually reactive."], "on_the_full_layer": {"the_layer_alone": {"room_above_the_roomiest_site_Å": 3.1, "gap_eV": {"r²SCAN+rVV10": 3.98, "HSE06-D3(BJ)": 4.91}, "band_edges_from_the_vacuum_eV": {"r²SCAN+rVV10": {"highest_filled": -5.24, "lowest_empty": -1.26}, "HSE06-D3(BJ)": {"highest_filled": -5.87, "lowest_empty": -0.96}}, "dipole_e_Å": 0.0}, "binding": {"value": {"quantity": "adsorption energy of the whole precursor, which is negative where it binds", "eV": {"r²SCAN+rVV10": -0.65, "HSE06-D3(BJ)": -0.67, "optB88-vdW": -0.83, "rev-vdW-DF2": -0.56, "ωB97M-V": -0.73}, "agreement": "The slab's 5 methods with dispersion agree on the sign, and span 0.27 eV, or 42% of r²SCAN+rVV10's value."}, "held_by": "no bond or hydrogen bond, going by distances", "shortest_distances_Å": {"its H to an inhibitor's O": 2.38}, "height_of_its_Ru_above_the_undisturbed_layer's_highest_heavy_atom_Å": 1.6, "bader_charge_of_the_bound_molecule_e": 0.0}, "reactions": [{"sort": "loss of its CO to the gas", "equation": "Ru(tmm)(CO)₃ → Ru(tmm)(CO)₂* + CO"}, {"sort": "addition of the face's N–H to its tmm ligand and its Ru", "equation": "N–H* + Ru(tmm)(CO)₃ → N–Ru(CO)₃(tmm·H)*", "outcome": "DFT converged a saddle, which in the learned potential leads from the whole precursor to the products. On the way in between the inhibitors, the potential found no hump that lay above both its own top of the reaction and a level 1.1 eV under the gas.", "doubts": ["Some of these results are doubtful; see the notes after them."], "values": [{"quantity": "energy of the saddle, from the layer and the gas apart", "eV": {"r²SCAN+rVV10": 1.96, "HSE06-D3(BJ)": 2.11, "optB88-vdW": 1.88, "rev-vdW-DF2": 2.1, "ωB97M-V": 2.15}, "agreement": "The slab's 5 methods with dispersion agree on the sign, and span 0.27 eV, or 14% of r²SCAN+rVV10's value."}, {"quantity": "barrier, from the bound precursor to the saddle", "eV": {"r²SCAN+rVV10": 2.61, "HSE06-D3(BJ)": 2.78, "optB88-vdW": 2.7, "rev-vdW-DF2": 2.66, "ωB97M-V": 2.87}, "agreement": "The slab's 5 methods with dispersion span 0.26 eV, or 10% of r²SCAN+rVV10's value."}, {"quantity": "that top less the same reaction's on the clean face, each from its own reactants apart, in its own cell and at its own best site, which needn't be the same one", "eV": {"r²SCAN+rVV10": 1.58, "HSE06-D3(BJ)": 1.76, "optB88-vdW": 1.75, "rev-vdW-DF2": 1.72, "ωB97M-V": 1.6}, "agreement": "The slab's 5 methods with dispersion agree on the sign, and span 0.18 eV, or 11% of r²SCAN+rVV10's value."}, {"quantity": "reaction energy with all the products on the surface, from the layer and the gas apart", "eV": {"r²SCAN+rVV10": 0.88, "HSE06-D3(BJ)": 1.09, "optB88-vdW": 0.75, "rev-vdW-DF2": 1.15, "ωB97M-V": 0.72}, "agreement": "The slab's 5 methods with dispersion agree on the sign, and span 0.43 eV, or 49% of r²SCAN+rVV10's value."}], "states": [{"state": "the reaction's top", "energy_eV": 1.96, "lengths_Å": {"H90–C127": 1.47, "Ru126–N72": 2.93, "N72–H90": 1.38, "Ru126–C127": 2.24}, "height_of_its_Ru_above_the_undisturbed_layer's_highest_heavy_atom_Å": 0.1, "bonded_neighbours_Å": {"N72": "C139 1.55, Si59 1.82, Si69 1.83", "H90": "none", "Ru126": "C141 1.86, C137 1.90, C139 2.03, C128 2.06, C127 2.24, C130 2.25, C129 2.35", "C127": "H132 1.08, H131 1.09, C128 1.48, Ru126 2.24"}, "bader_charges_e": {"N72": -1.8, "H90": 0.38, "Ru126": 0.91, "C127": -0.32}, "gap_eV": {"r²SCAN+rVV10": 3.42, "HSE06-D3(BJ)": 4.36}, "dipole_e_Å": -0.2}, {"state": "the products on the surface", "energy_eV": 0.88, "lengths_Å": {"H90–C127": 1.08, "Ru126–N72": 2.22, "N72–H90": 3.02, "Ru126–C127": 3.33}, "height_of_its_Ru_above_the_undisturbed_layer's_highest_heavy_atom_Å": -0.7, "bonded_neighbours_Å": {"N72": "Si69 1.73, Si59 1.75, Ru126 2.22", "H90": "C127 1.08", "Ru126": "C141 1.87, C137 1.90, C139 1.91, C129 2.23, C128 2.30, C130 2.38, N72 2.22", "C127": "H90 1.08, H131 1.09, H132 1.10, C128 1.49"}, "bader_charges_e": {"N72": -2.11, "H90": 0.07, "Ru126": 1.04, "C127": 0.03}, "gap_eV": {"r²SCAN+rVV10": 2.55, "HSE06-D3(BJ)": 3.56}, "dipole_e_Å": 0.41}], "notes_on_the_results": {"doubts": ["Bonds that the equation doesn't show have changed in the reaction's top (N72–C139 formed), and its energy includes that."]}}, {"sort": "an attack at a lone pair of the inhibitor's O", "equation": "[C₂H₃O₂]* + Ru(tmm)(CO)₃ → [C₂H₃O₂]Ru(tmm)(CO)₂* + CO", "outcome": "DFT converged a saddle. On the way in between the inhibitors, the potential found no hump that lay above both its own top of the reaction and a level 1.1 eV under the gas.", "doubts": ["Some of these results are doubtful; see the notes after them."], "values": [{"quantity": "energy of the saddle, from the layer and the gas apart", "eV": {"r²SCAN+rVV10": 1.32, "HSE06-D3(BJ)": 1.34, "optB88-vdW": 1.05, "rev-vdW-DF2": 1.36, "ωB97M-V": 1.17}, "agreement": "The slab's 5 methods with dispersion agree on the sign, and span 0.31 eV, or 23% of r²SCAN+rVV10's value."}, {"quantity": "barrier, from the bound precursor to the saddle", "eV": {"r²SCAN+rVV10": 1.97, "HSE06-D3(BJ)": 2.02, "optB88-vdW": 1.87, "rev-vdW-DF2": 1.92, "ωB97M-V": 1.9}, "agreement": "The slab's 5 methods with dispersion span 0.15 eV, or 8% of r²SCAN+rVV10's value."}, {"quantity": "reaction energy with all the products on the surface, from the layer and the gas apart", "eV": {"r²SCAN+rVV10": 0.87, "HSE06-D3(BJ)": 0.82, "optB88-vdW": 0.6, "rev-vdW-DF2": 0.9, "ωB97M-V": 0.6}, "agreement": "The slab's 5 methods with dispersion agree on the sign, and span 0.30 eV, or 34% of r²SCAN+rVV10's value."}, {"quantity": "reaction energy with its last product in the gas, from the layer and the gas apart", "eV": {"r²SCAN+rVV10": 0.99, "HSE06-D3(BJ)": 0.95, "optB88-vdW": 0.77, "rev-vdW-DF2": 1.01, "ωB97M-V": 0.73}, "agreement": "The slab's 5 methods with dispersion agree on the sign, and span 0.28 eV, or 28% of r²SCAN+rVV10's value."}], "states": [{"state": "the reaction's top", "energy_eV": 1.32, "lengths_Å": {"Ru126–O101": 2.65, "Ru126–C137": 2.72}, "height_of_its_Ru_above_the_undisturbed_layer's_highest_heavy_atom_Å": 1.5, "bonded_neighbours_Å": {"O101": "C99 1.21", "Ru126": "C139 1.87, C141 1.88, C128 2.08, C130 2.13, C127 2.26, C129 2.31", "C137": "O138 1.13"}, "bader_charges_e": {"O101": -1.23, "Ru126": 0.89, "C137": 1.15}, "gap_eV": {"r²SCAN+rVV10": 3.04, "HSE06-D3(BJ)": 3.94}, "dipole_e_Å": -0.48}, {"state": "the products on the surface", "energy_eV": 0.87, "lengths_Å": {"Ru126–O101": 2.23, "Ru126–C137": 5.43}, "height_of_its_Ru_above_the_undisturbed_layer's_highest_heavy_atom_Å": 1.0, "bonded_neighbours_Å": {"O101": "C99 1.22, Ru126 2.23", "Ru126": "C141 1.87, C139 1.88, C128 2.07, C130 2.16, C129 2.26, C127 2.26, O101 2.23", "C137": "O138 1.13"}, "bader_charges_e": {"O101": -1.23, "Ru126": 0.93, "C137": 1.21}, "gap_eV": {"r²SCAN+rVV10": 3.71, "HSE06-D3(BJ)": 4.53}, "dipole_e_Å": -0.53}, {"state": "the surface without what leaves", "energy_eV": 0.99, "lengths_Å": {"Ru126–O101": 2.23}, "height_of_its_Ru_above_the_undisturbed_layer's_highest_heavy_atom_Å": 1.0, "bonded_neighbours_Å": {"O101": "C99 1.22, Ru126 2.23", "Ru126": "C141 1.87, C139 1.88, C128 2.07, C130 2.16, C129 2.25, C127 2.26, O101 2.23"}, "bader_charges_e": {"O101": -1.23, "Ru126": 0.93}, "gap_eV": {"r²SCAN+rVV10": 3.71, "HSE06-D3(BJ)": 4.53}, "dipole_e_Å": -0.52}], "positions_Å": {"the reaction's top": "C99 6.91 7.58 15.08; O101 7.96 7.81 15.63; Ru126 8.30 8.55 18.15; C127 6.30 9.60 18.20; C128 7.31 10.14 19.05; C129 8.37 10.84 18.44; C130 7.73 9.22 20.09; H131 5.50 9.02 18.64; H132 6.07 10.13 17.28; H133 9.21 11.16 19.05; H134 8.19 11.39 17.53; H135 8.56 9.51 20.73; H136 6.98 8.60 20.57; C137 9.91 9.80 16.35; O138 10.87 10.36 16.58; C139 7.67 6.79 18.31; O140 7.24 5.73 18.48; C141 10.07 8.09 18.61; O142 11.13 7.84 18.99"}, "notes_on_the_results": {"doubts": ["Its saddle wasn't followed down to the reactants and the products."]}}], "not_searched": ["The clean face's reaction Ru(tmm)(CO)₃ → RuC₇H₆O₃(NH₂)*, with what it took from the face in brackets wasn't searched here."], "rates": {"celsius": [150, 250, 350], "gas_pressure_Pa": 10, "log10_collisions_with_a_site_per_second": [4.2, 4.2, 4.1], "the_whole_molecule": {"vibrations": "estimated", "entropy_of_adsorption_J_per_mol_K_at_250_C_and_1_bar": -184, "desorption": {"log10_prefactor_per_second_at_250_C": 17.6, "arrhenius_activation_energy_eV_at_250_C": {"r²SCAN+rVV10": 0.54, "optB88-vdW": 0.71, "HSE06-D3(BJ)": 0.56, "ωB97M-V": 0.61}, "log10_rate_constant_per_second": {"r²SCAN+rVV10": [11.1, 12.4, "at once"], "rev-vdW-DF2": [12.2, "at once", "at once"], "optB88-vdW": [9.0, 10.7, 11.8], "HSE06-D3(BJ)": [10.9, 12.2, 13.0], "ωB97M-V": [10.2, 11.7, 12.6], "spread": [3.2, null, null]}}, "log10_share_of_sites_taken_if_it_did_not_react": {"r²SCAN+rVV10": [-6.9, -8.2, -9.1], "rev-vdW-DF2": [-8.0, -9.1, -9.8], "optB88-vdW": [-4.8, -6.5, -7.6], "HSE06-D3(BJ)": [-6.6, -8.0, -8.9], "ωB97M-V": [-6.0, -7.5, -8.5], "spread": [3.2, 2.6, 2.2]}}, "reactions": [{"equation": "Ru(tmm)(CO)₃ → Ru(tmm)(CO)₂* + CO"}, {"equation": "N–H* + Ru(tmm)(CO)₃ → N–Ru(CO)₃(tmm·H)*", "note": "By r²SCAN+rVV10 at 150 °C its product mostly falls back, so its rate rests on the assumed further step, and would be higher if that is quicker.", "vibrations": "estimated", "over_its_transition_state_from_the_bound_molecule": {"log10_prefactor_per_second_at_250_C": 12.4, "log10_rate_constant_per_second": {"r²SCAN+rVV10": [-17.0, -11.4, -7.6], "rev-vdW-DF2": [-17.6, -11.9, -8.0], "optB88-vdW": [-18.2, -12.3, -8.3], "HSE06-D3(BJ)": [-19.1, -13.1, -9.0], "ωB97M-V": [-20.2, -14.0, -9.7], "spread": [3.2, 2.6, 2.1]}}, "log10_rate_per_site_per_second_if_it_were_the_only_reaction": {"r²SCAN+rVV10": [-26.4, -24.2, -22.7], "rev-vdW-DF2": [-29.6, -26.8, -24.9], "optB88-vdW": [-24.8, -23.0, -21.7], "HSE06-D3(BJ)": [-28.9, -26.3, -24.4], "ωB97M-V": [-26.2, -22.7, -21.4], "spread": [4.8, 4.1, 3.5]}}, {"equation": "[C₂H₃O₂]* + Ru(tmm)(CO)₃ → [C₂H₃O₂]Ru(tmm)(CO)₂* + CO, where the inhibitor's group is in square brackets", "vibrations": "estimated", "over_its_transition_state_from_the_bound_molecule": {"log10_prefactor_per_second_at_250_C": 13.3, "arrhenius_activation_energy_eV_at_250_C": {"r²SCAN+rVV10": 1.95, "rev-vdW-DF2": 1.9, "optB88-vdW": 1.85, "HSE06-D3(BJ)": 1.99, "ωB97M-V": 1.87}, "log10_rate_constant_per_second": {"r²SCAN+rVV10": [-9.8, -5.4, -2.4], "rev-vdW-DF2": [-9.3, -5.0, -2.0], "optB88-vdW": [-8.7, -4.5, -1.6], "HSE06-D3(BJ)": [-10.4, -5.9, -2.8], "ωB97M-V": [-9.0, -4.7, -1.8], "spread": [1.7, 1.4, 1.2]}}, "log10_reverse_rate_constant_per_second": {"r²SCAN+rVV10": [6.6, 7.6, 8.3], "rev-vdW-DF2": [6.5, 7.6, 8.3], "optB88-vdW": [6.7, 7.7, 8.4], "HSE06-D3(BJ)": [5.8, 6.9, 7.7], "ωB97M-V": [5.2, 6.5, 7.4], "spread": [1.5, 1.2, 1.0]}, "desorption_of_its_by_product": "at once", "log10_chance_that_a_colliding_molecule_reacts_before_it_leaves": {"r²SCAN+rVV10": [-21.0, -17.8, -15.6], "rev-vdW-DF2": [-21.5, -18.2, -16.0], "optB88-vdW": [-17.7, -15.2, -13.4], "HSE06-D3(BJ)": [-21.2, -18.0, -15.8], "ωB97M-V": [-19.2, -16.4, -14.4], "spread": [3.8, 3.0, 2.6]}, "log10_rate_per_site_per_second_if_it_were_the_only_reaction": {"r²SCAN+rVV10": [-16.8, -13.6, -11.5], "rev-vdW-DF2": [-17.3, -14.0, -11.8], "optB88-vdW": [-13.5, -11.0, -9.2], "HSE06-D3(BJ)": [-17.0, -13.9, -11.7], "ωB97M-V": [-15.0, -12.2, -10.3], "spread": [3.8, 3.0, 2.6]}}]}}, "on_the_layer_with_one_molecule_missing": {"the_layer_alone": {"room_above_the_roomiest_site_Å": 3.6, "gap_eV": {"r²SCAN+rVV10": 4.02, "HSE06-D3(BJ)": 4.93}, "band_edges_from_the_vacuum_eV": {"r²SCAN+rVV10": {"highest_filled": -5.16, "lowest_empty": -1.15}, "HSE06-D3(BJ)": {"highest_filled": -5.79, "lowest_empty": -0.87}}, "dipole_e_Å": 0.08}, "binding": {"value": {"quantity": "adsorption energy of the whole precursor, which is negative where it binds", "eV": {"r²SCAN+rVV10": -0.7, "HSE06-D3(BJ)": -0.66, "optB88-vdW": -0.84, "rev-vdW-DF2": -0.54, "ωB97M-V": -0.73}, "agreement": "The slab's 5 methods with dispersion agree on the sign, and span 0.30 eV, or 43% of r²SCAN+rVV10's value."}, "held_by": "no bond or hydrogen bond, going by distances", "shortest_distances_Å": {"its H to an inhibitor's O": 2.4}, "height_of_its_Ru_above_the_undisturbed_layer's_highest_heavy_atom_Å": 0.9, "bader_charge_of_the_bound_molecule_e": -0.02}, "reactions": [{"sort": "loss of its CO to the gas", "equation": "Ru(tmm)(CO)₃ → Ru(tmm)(CO)₂* + CO", "outcome": "DFT converged a saddle, which in the learned potential leads from the whole precursor to the products. On the way in between the inhibitors, the potential found no hump that lay above both its own top of the reaction and a level 1.1 eV under the gas.", "values": [{"quantity": "energy of the saddle, from the layer and the gas apart", "eV": {"r²SCAN+rVV10": 1.01, "HSE06-D3(BJ)": 1.12, "optB88-vdW": 0.77, "rev-vdW-DF2": 1.19, "ωB97M-V": 0.83}, "agreement": "The slab's 5 methods with dispersion agree on the sign, and span 0.42 eV, or 42% of r²SCAN+rVV10's value."}, {"quantity": "barrier, from the bound precursor to the saddle", "eV": {"r²SCAN+rVV10": 1.71, "HSE06-D3(BJ)": 1.78, "optB88-vdW": 1.6, "rev-vdW-DF2": 1.73, "ωB97M-V": 1.56}, "agreement": "The slab's 5 methods with dispersion span 0.22 eV, or 13% of r²SCAN+rVV10's value."}, {"quantity": "that top less the same reaction's on the clean face, each from its own reactants apart, in its own cell and at its own best site, which needn't be the same one", "eV": {"r²SCAN+rVV10": 0.1, "HSE06-D3(BJ)": 0.28, "optB88-vdW": 0.06, "rev-vdW-DF2": 0.21, "ωB97M-V": -0.02}, "agreement": "The slab's 5 methods with dispersion lie on both sides of zero, and span 0.30 eV, about a value near zero."}, {"quantity": "reaction energy with all the products on the surface, from the layer and the gas apart", "eV": {"r²SCAN+rVV10": 0.58, "HSE06-D3(BJ)": 0.58, "optB88-vdW": 0.36, "rev-vdW-DF2": 0.75, "ωB97M-V": 0.21}, "agreement": "The slab's 5 methods with dispersion agree on the sign, and span 0.54 eV, or 93% of r²SCAN+rVV10's value."}, {"quantity": "reaction energy with its last product in the gas, from the layer and the gas apart", "eV": {"r²SCAN+rVV10": 0.76, "HSE06-D3(BJ)": 0.76, "optB88-vdW": 0.58, "rev-vdW-DF2": 0.91, "ωB97M-V": 0.39}, "agreement": "The slab's 5 methods with dispersion agree on the sign, and span 0.52 eV, or 68% of r²SCAN+rVV10's value."}], "states": [{"state": "the reaction's top", "energy_eV": 1.01, "lengths_Å": {"Ru122–N72": 2.9, "Ru122–C133": 2.68}, "height_of_its_Ru_above_the_undisturbed_layer's_highest_heavy_atom_Å": -0.1, "bonded_neighbours_Å": {"N72": "H90 1.01, Si69 1.76, Si59 1.77", "Ru122": "C135 1.87, C137 1.89, C124 2.08, C126 2.14, C123 2.27, C125 2.27", "C133": "O134 1.14"}, "bader_charges_e": {"N72": -1.93, "Ru122": 0.86, "C133": 1.11}, "gap_eV": {"r²SCAN+rVV10": 2.78, "HSE06-D3(BJ)": 3.65}, "dipole_e_Å": -0.09}, {"state": "the products on the surface", "energy_eV": 0.58, "lengths_Å": {"Ru122–N72": 2.36, "Ru122–C133": 5.82}, "height_of_its_Ru_above_the_undisturbed_layer's_highest_heavy_atom_Å": -0.6, "bonded_neighbours_Å": {"N72": "H90 1.02, Si69 1.80, Si59 1.80, Ru122 2.36", "Ru122": "C135 1.87, C137 1.88, C124 2.07, C126 2.17, C123 2.25, C125 2.27, N72 2.36", "C133": "O134 1.13"}, "bader_charges_e": {"N72": -1.88, "Ru122": 0.88, "C133": 1.21}, "gap_eV": {"r²SCAN+rVV10": 3.72, "HSE06-D3(BJ)": 4.52}, "dipole_e_Å": -0.39}, {"state": "the surface without what leaves", "energy_eV": 0.76, "lengths_Å": {"Ru122–N72": 2.35}, "height_of_its_Ru_above_the_undisturbed_layer's_highest_heavy_atom_Å": -0.6, "bonded_neighbours_Å": {"N72": "H90 1.02, Si69 1.80, Si59 1.80, Ru122 2.35", "Ru122": "C135 1.87, C137 1.88, C124 2.07, C126 2.17, C123 2.24, C125 2.27, N72 2.35"}, "bader_charges_e": {"N72": -1.88, "Ru122": 0.88}, "gap_eV": {"r²SCAN+rVV10": 3.73, "HSE06-D3(BJ)": 4.53}, "dipole_e_Å": -0.34}]}, {"sort": "addition of the face's N–H to its tmm ligand and its Ru", "equation": "N–H* + Ru(tmm)(CO)₃ → N–Ru(CO)₃(tmm·H)*"}, {"sort": "an attack at a lone pair of the inhibitor's O", "equation": "[C₂H₃O₂]* + Ru(tmm)(CO)₃ → [C₂H₃O₂]Ru(tmm)(CO)₂* + CO", "outcome": "DFT converged a saddle. On the way in between the inhibitors, the potential found no hump that lay above both its own top of the reaction and a level 1.1 eV under the gas.", "doubts": ["Some of these results are doubtful; see the notes after them."], "values": [{"quantity": "energy of the saddle, from the layer and the gas apart", "eV": {"r²SCAN+rVV10": 1.07, "HSE06-D3(BJ)": 1.09, "optB88-vdW": 0.81, "rev-vdW-DF2": 1.15, "ωB97M-V": 0.88}, "agreement": "The slab's 5 methods with dispersion agree on the sign, and span 0.34 eV, or 32% of r²SCAN+rVV10's value."}, {"quantity": "barrier, from the bound precursor to the saddle", "eV": {"r²SCAN+rVV10": 1.77, "HSE06-D3(BJ)": 1.76, "optB88-vdW": 1.65, "rev-vdW-DF2": 1.69, "ωB97M-V": 1.61}, "agreement": "The slab's 5 methods with dispersion span 0.16 eV, or 9% of r²SCAN+rVV10's value."}, {"quantity": "reaction energy with all the products on the surface, from the layer and the gas apart", "eV": {"r²SCAN+rVV10": 0.61, "HSE06-D3(BJ)": 0.61, "optB88-vdW": 0.39, "rev-vdW-DF2": 0.73, "ωB97M-V": 0.33}, "agreement": "The slab's 5 methods with dispersion agree on the sign, and span 0.40 eV, or 66% of r²SCAN+rVV10's value."}, {"quantity": "reaction energy with its last product in the gas, from the layer and the gas apart", "eV": {"r²SCAN+rVV10": 0.92, "HSE06-D3(BJ)": 0.92, "optB88-vdW": 0.76, "rev-vdW-DF2": 1.0, "ωB97M-V": 0.64}, "agreement": "The slab's 5 methods with dispersion agree on the sign, and span 0.36 eV, or 39% of r²SCAN+rVV10's value."}], "states": [{"state": "the reaction's top", "energy_eV": 1.07, "lengths_Å": {"Ru122–O104": 2.68, "Ru122–C133": 2.78}, "height_of_its_Ru_above_the_undisturbed_layer's_highest_heavy_atom_Å": 1.1, "bonded_neighbours_Å": {"O104": "C102 1.22", "Ru122": "C135 1.88, C137 1.88, C124 2.07, C126 2.13, C123 2.26, C125 2.31", "C133": "O134 1.13"}, "bader_charges_e": {"O104": -1.23, "Ru122": 0.9, "C133": 1.15}, "gap_eV": {"r²SCAN+rVV10": 2.83, "HSE06-D3(BJ)": 3.91}, "dipole_e_Å": 0.11}, {"state": "the products on the surface", "energy_eV": 0.61, "lengths_Å": {"Ru122–O104": 2.22, "Ru122–C133": 3.96}, "height_of_its_Ru_above_the_undisturbed_layer's_highest_heavy_atom_Å": 0.9, "bonded_neighbours_Å": {"O104": "C102 1.22, Ru122 2.22", "Ru122": "C135 1.88, C137 1.88, C124 2.06, C126 2.16, C125 2.26, C123 2.26, O104 2.22", "C133": "O134 1.13"}, "bader_charges_e": {"O104": -1.23, "Ru122": 0.94, "C133": 1.21}, "gap_eV": {"r²SCAN+rVV10": 3.44, "HSE06-D3(BJ)": 4.56}, "dipole_e_Å": -0.06}, {"state": "the surface without what leaves", "energy_eV": 0.92, "lengths_Å": {"Ru122–O104": 2.23}, "height_of_its_Ru_above_the_undisturbed_layer's_highest_heavy_atom_Å": 0.9, "bonded_neighbours_Å": {"O104": "C102 1.22, Ru122 2.23", "Ru122": "C135 1.88, C137 1.88, C124 2.06, C126 2.15, C125 2.26, C123 2.26, O104 2.23"}, "bader_charges_e": {"O104": -1.23, "Ru122": 0.93}, "gap_eV": {"r²SCAN+rVV10": 3.56, "HSE06-D3(BJ)": 4.64}, "dipole_e_Å": -0.08}], "positions_Å": {"the reaction's top": "C102 7.24 7.34 15.10; O104 8.40 7.44 15.45; Ru122 9.43 8.17 17.81; C123 7.53 8.13 19.03; C124 8.56 9.00 19.49; C125 8.80 10.18 18.74; C126 9.76 8.32 19.90; H127 7.37 7.19 19.55; H128 6.67 8.56 18.54; H129 9.63 10.82 19.00; H130 7.96 10.66 18.24; H131 10.62 8.91 20.18; H132 9.67 7.37 20.43; C133 9.12 10.17 15.90; O134 9.54 11.22 15.81; C135 9.64 6.31 17.69; O136 9.77 5.17 17.73; C137 11.20 8.63 17.36; O138 12.31 8.92 17.25"}, "notes_on_the_results": {"doubts": ["Its saddle wasn't followed down to the reactants and the products."]}}], "not_searched": ["The clean face's reaction Ru(tmm)(CO)₃ → RuC₇H₆O₃(NH₂)*, with what it took from the face in brackets wasn't searched here."], "rates": {"celsius": [150, 250, 350], "gas_pressure_Pa": 10, "log10_collisions_with_a_site_per_second": [4.2, 4.2, 4.1], "the_whole_molecule": {"vibrations": "estimated", "entropy_of_adsorption_J_per_mol_K_at_250_C_and_1_bar": -184, "desorption": {"log10_prefactor_per_second_at_250_C": 17.6, "arrhenius_activation_energy_eV_at_250_C": {"r²SCAN+rVV10": 0.58, "optB88-vdW": 0.72, "HSE06-D3(BJ)": 0.55, "ωB97M-V": 0.61}, "log10_rate_constant_per_second": {"r²SCAN+rVV10": [10.6, 11.9, 12.8], "rev-vdW-DF2": [12.5, "at once", "at once"], "optB88-vdW": [8.9, 10.6, 11.7], "HSE06-D3(BJ)": [11.0, 12.3, 13.1], "ωB97M-V": [10.2, 11.7, 12.6], "spread": [3.6, null, null]}}, "log10_share_of_sites_taken_if_it_did_not_react": {"r²SCAN+rVV10": [-6.4, -7.8, -8.7], "rev-vdW-DF2": [-8.2, -9.3, -10.0], "optB88-vdW": [-4.7, -6.4, -7.5], "HSE06-D3(BJ)": [-6.8, -8.1, -9.0], "ωB97M-V": [-6.0, -7.5, -8.5], "spread": [3.5, 2.9, 2.5]}}, "reactions": [{"equation": "Ru(tmm)(CO)₃ → Ru(tmm)(CO)₂* + CO", "vibrations": "estimated", "over_its_transition_state_from_the_bound_molecule": {"log10_prefactor_per_second_at_250_C": 12.8, "arrhenius_activation_energy_eV_at_250_C": {"r²SCAN+rVV10": 1.68, "rev-vdW-DF2": 1.7, "optB88-vdW": 1.58, "HSE06-D3(BJ)": 1.76, "ωB97M-V": 1.53}, "log10_rate_constant_per_second": {"r²SCAN+rVV10": [-7.2, -3.4, -0.8], "rev-vdW-DF2": [-7.5, -3.6, -1.0], "optB88-vdW": [-6.0, -2.4, 0.0], "HSE06-D3(BJ)": [-8.1, -4.1, -1.4], "ωB97M-V": [-5.4, -1.9, 0.4], "spread": [2.7, 2.2, 1.8]}}, "log10_reverse_rate_constant_per_second": {"r²SCAN+rVV10": [7.5, 8.4, 9.0], "rev-vdW-DF2": [7.3, 8.3, 9.0], "optB88-vdW": [7.7, 8.6, 9.2], "HSE06-D3(BJ)": [6.1, 7.3, 8.1], "ωB97M-V": [5.2, 6.6, 7.5], "spread": [2.5, 2.0, 1.7]}, "desorption_of_its_by_product": "at once", "log10_chance_that_a_colliding_molecule_reacts_before_it_leaves": {"r²SCAN+rVV10": [-17.8, -15.4, -13.6], "rev-vdW-DF2": [-19.9, -17.1, -15.1], "optB88-vdW": [-14.9, -13.0, -11.6], "HSE06-D3(BJ)": [-19.1, -16.4, -14.5], "ωB97M-V": [-15.6, -13.6, -12.1], "spread": [5.0, 4.1, 3.5]}, "log10_rate_per_site_per_second_if_it_were_the_only_reaction": {"r²SCAN+rVV10": [-13.6, -11.2, -9.5], "rev-vdW-DF2": [-15.7, -12.9, -10.9], "optB88-vdW": [-10.7, -8.8, -7.5], "HSE06-D3(BJ)": [-14.9, -12.2, -10.4], "ωB97M-V": [-11.4, -9.4, -8.0], "spread": [5.0, 4.1, 3.4]}}, {"equation": "N–H* + Ru(tmm)(CO)₃ → N–Ru(CO)₃(tmm·H)*"}, {"equation": "[C₂H₃O₂]* + Ru(tmm)(CO)₃ → [C₂H₃O₂]Ru(tmm)(CO)₂* + CO, where the inhibitor's group is in square brackets", "vibrations": "estimated", "over_its_transition_state_from_the_bound_molecule": {"log10_prefactor_per_second_at_250_C": 13.3, "arrhenius_activation_energy_eV_at_250_C": {"r²SCAN+rVV10": 1.74, "rev-vdW-DF2": 1.66, "optB88-vdW": 1.62, "HSE06-D3(BJ)": 1.73, "ωB97M-V": 1.58}, "log10_rate_constant_per_second": {"r²SCAN+rVV10": [-7.3, -3.4, -0.7], "rev-vdW-DF2": [-6.4, -2.6, -0.1], "optB88-vdW": [-6.0, -2.3, 0.2], "HSE06-D3(BJ)": [-7.2, -3.3, -0.6], "ωB97M-V": [-5.5, -1.9, 0.6], "spread": [1.8, 1.5, 1.3]}}, "log10_reverse_rate_constant_per_second": {"r²SCAN+rVV10": [7.2, 8.2, 8.9], "rev-vdW-DF2": [7.6, 8.6, 9.2], "optB88-vdW": [7.6, 8.6, 9.2], "HSE06-D3(BJ)": [6.9, 8.0, 8.7], "ωB97M-V": [6.1, 7.3, 8.1], "spread": [1.5, 1.3, 1.1]}, "desorption_of_its_by_product": {"log10_rate_constant_per_second": {"r²SCAN+rVV10": [12.6, "at once", "at once"], "rev-vdW-DF2": ["at once", "at once", "at once"], "optB88-vdW": [11.8, 12.4, 12.9], "HSE06-D3(BJ)": [12.6, "at once", "at once"], "ωB97M-V": [12.5, 13.0, "at once"]}}, "log10_chance_that_a_colliding_molecule_reacts_before_it_leaves": {"r²SCAN+rVV10": [-17.9, -15.3, -13.5], "rev-vdW-DF2": [-18.9, -16.1, -14.2], "optB88-vdW": [-14.9, -12.9, -11.5], "HSE06-D3(BJ)": [-18.2, -15.6, -13.7], "ωB97M-V": [-15.7, -13.5, -12.0], "spread": [4.0, 3.2, 2.7]}, "log10_rate_per_site_per_second_if_it_were_the_only_reaction": {"r²SCAN+rVV10": [-13.7, -11.2, -9.4], "rev-vdW-DF2": [-14.7, -11.9, -10.0], "optB88-vdW": [-10.7, -8.7, -7.3], "HSE06-D3(BJ)": [-14.0, -11.4, -9.6], "ωB97M-V": [-11.5, -9.4, -7.9], "spread": [4.0, 3.2, 2.7]}}]}}, "run_times": ["annealing of the layer with the learned potential PET-MAD and D3(BJ), 2 runs (121 to 125 atoms): 413 to 1,062 s each on 16 vCPUs (AMD EPYC).", "search for the precursor's poses on the layer with the learned potential PET-MAD and D3(BJ), 2 runs (138 to 142 atoms): 846 to 1,353 s each on 16 vCPUs (AMD EPYC).", "search for the precursor's reaction in the layer with the learned potential PET-MAD and D3(BJ), 6 runs (138 to 142 atoms): 2,827 to 3,868 s each on 16 vCPUs (AMD EPYC, Intel Xeon).", "r²SCAN+rVV10 relaxation of a molecule in the DFT code, with the learned potential PET-MAD choosing the steps, 2 runs (2 to 17 atoms): 14 to 42 s each on 8 vCPUs (AMD EPYC).", "r²SCAN+rVV10 single point of a molecule in the DFT code, with a search for lower electronic states, 2 runs (2 to 17 atoms): 18 to 45 s each on 8 vCPUs (AMD EPYC).", "r²SCAN+rVV10 relaxation, with the learned potential PET-MAD choosing the steps, 26 runs (121 to 142 atoms): 20 to 105 s each on 16 vCPUs (AMD EPYC, Intel Xeon).", "anneals by molecular dynamics, and relaxations with a learned potential, and not DFT, 10 runs (138 to 142 atoms): 122 to 186 s each on one shared H100.", "r²SCAN+rVV10 single point, with a search for lower electronic states, 19 runs (121 to 142 atoms): 54 to 235 s each on 16 vCPUs (AMD EPYC, Intel Xeon).", "r²SCAN+rVV10 held relaxation, with the learned potential PET-MAD choosing the steps, 2 runs (142 atoms): 39 to 70 s each on 16 vCPUs (AMD EPYC).", "r²SCAN+rVV10 search for a saddle in the DFT code, with the learned potential PET-MAD choosing the steps, 9 runs (138 to 142 atoms): 217 to 364 s each on 16 vCPUs (AMD EPYC).", "rev-vdW-DF2 single point, with a search for lower electronic states, 2 runs (121 to 125 atoms): 44 to 51 s each on 16 vCPUs (AMD EPYC).", "optB88-vdW single point, with a search for lower electronic states, 2 runs (121 to 125 atoms): 45 to 51 s each on 16 vCPUs (AMD EPYC).", "HSE06-D3(BJ) single point, with a search for lower electronic states, 2 runs (121 to 125 atoms): 18 to 20 s each on one H200.", "ωB97M-V single point, with a search for lower electronic states, 2 runs (121 to 125 atoms): 24 to 25 s each on one H200.", "rev-vdW-DF2 single point of a molecule in the DFT code, with a search for lower electronic states, 2 runs (2 to 17 atoms): 12 to 36 s each on 8 vCPUs (AMD EPYC).", "optB88-vdW single point of a molecule in the DFT code, with a search for lower electronic states, 2 runs (2 to 17 atoms): 10 to 38 s each on 8 vCPUs (AMD EPYC).", "HSE06-D3(BJ) single point of a molecule in the DFT code, with a search for lower electronic states (17 atoms): 16 s on one H200.", "ωB97M-V single point of a molecule in the DFT code, with a search for lower electronic states (17 atoms): 24 s on one H200.", "HSE06-D3(BJ) single point of a molecule in the DFT code, with a search for lower electronic states (2 atoms): 11 s on 8 vCPUs (AMD EPYC).", "ωB97M-V single point of a molecule in the DFT code, with a search for lower electronic states (2 atoms): 28 s on 8 vCPUs (AMD EPYC).", "rev-vdW-DF2 single points on 8 structures in the DFT code, with a search for lower electronic states (142 atoms): 496 s on 16 vCPUs (Intel Xeon).", "optB88-vdW single points on 8 structures in the DFT code, with a search for lower electronic states (142 atoms): 1,026 s on 16 vCPUs (Intel Xeon).", "HSE06-D3(BJ) single points on 8 structures in the DFT code, with a search for lower electronic states (142 atoms): 1,277 s on 16 vCPUs (AMD EPYC).", "ωB97M-V single points on 8 structures in the DFT code, with a search for lower electronic states (142 atoms): 4,949 s on 16 vCPUs (AMD EPYC).", "rev-vdW-DF2 single points on 9 structures in the DFT code, with a search for lower electronic states (138 atoms): 471 s on 16 vCPUs (Intel Xeon).", "optB88-vdW single points on 9 structures in the DFT code, with a search for lower electronic states (138 atoms): 1,001 s on 16 vCPUs (Intel Xeon).", "HSE06-D3(BJ) single points on 9 structures in the DFT code, with a search for lower electronic states (138 atoms): 139 s on one H200.", "ωB97M-V single points on 9 structures in the DFT code, with a search for lower electronic states (138 atoms): 269 s on one H100."]}